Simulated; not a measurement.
{"formula": "Ba3Hf2VO9", "space_group": "C2/m", "property": "magnetic ordering temperature, exchange couplings and magnons", "method": {"name": "r²SCAN+U (U = 1 eV on V) fit to collinear orders' energies, with a classical Monte Carlo", "program": "The DFT code and UppASD 6.0.2", "known_error": "On oxides and fluorides with a U it was mostly too low, and came within a quarter of the measured ordering temperature for 7 of 9 in our first test but only 1 of 11 in a second, where it gave 0.1 to 2 times the measured one, and it was far too high for a ferromagnetic iodide."}, "notes": ["These values belong to the calculated collinear order, which may well not be the real one, and another order would have others.", "The couplings are from the energies of collinear orders, with the relaxed crystal held. 17 runs were made, in cells of up to 60 atoms. The k-meshes have 12 to 24 points.", "The Curie–Weiss temperature is much rougher than an ordering temperature, and can have the wrong sign where couplings compete.", "A coupling's neighbours are the number of such pairs that an atom of its first site has, on average.", "With the same couplings, quantum spins S would have mean-field and Curie–Weiss temperatures (S + 1)/S times as large as these classical ones.", "With a U the couplings and magnons may still be too strong. Classical spins order too low, which can hide that in the temperature.", "The values leave out spin–orbit coupling.", "The remaining notes are on the crystal's structure and ground state.", "r²SCAN+U can choose the wrong magnetic order, or give one to a crystal that really has none.", "A U can give moments to a compound with one d electron that really has none, as it does the metal SrVO₃, and VO₂, whose ions really pair.", "With a U, an order of the d orbitals can distort a crystal far more than it really does."], "caution": "Some of these results are doubtful; see the notes after them.", "structure": {"cell": {"a": 9.992, "b": 5.828, "c": 7.106, "beta": 90.89}, "sites": [["Ba", "2a", 0, 0, 0], ["Ba", "4i", 0.3341, 0, 0.3368], ["Hf", "4i", 0.334, 0, 0.8273], ["V", "2c", 0, 0, 0.5], ["O", "2b", 0, 0.5, 0], ["O", "4e", 0.25, 0.25, 0], ["O", "4i", 0.1534, 0, 0.6578], ["O", "8j", 0.0846, 0.2452, 0.3398]], "relaxed_in": "r²SCAN+U (U = 1 eV on V)", "starting_structure": "a calculated one from the Alexandria database"}, "values": {"neel_temperature_K": null, "mean_field_temperature_K": 21, "curie_weiss_temperature_K": -22, "model_keeps_the_order": null, "magnon_bandwidth_meV": null, "mean_spins_with_what_they_induce_μB": {"V": 1.0}, "chief_couplings": [{"pair": "V–V", "distance_Å": 5.78, "neighbours": 2, "spins": "opposed", "J_meV": 0.04}, {"pair": "V–V", "distance_Å": 5.78, "neighbours": 2, "spins": "parallel", "J_meV": 0.02}, {"pair": "V–V", "distance_Å": 5.83, "neighbours": 2, "spins": "opposed", "J_meV": -2.73}, {"pair": "V–V", "distance_Å": 9.1, "neighbours": 2, "spins": "opposed", "J_meV": -0.11}, {"pair": "V–V", "distance_Å": 9.1, "neighbours": 2, "spins": "parallel", "J_meV": -0.1}]}, "ground_state": {"method": "r²SCAN+U", "program": "dft", "energy_above_hull_meV_per_atom": 33, "magnetic_order": "antiferromagnetic"}, "notes_on_the_results": {"notes": ["They are fitted to E = −Σ J e·e over pairs of unit vectors, so a positive J favours parallel spins. There are 7 couplings, out to 9.2 Å, which take in those of longer bonds. Of the couplings, 2 are too small to tell from none, and taken as none. The fit has no separate term for one bond within that reach, at 9.19 Å, so its coupling is either missing or taken in by others. The fit misses the energies by 0.02 meV per spin, where those energies span 5.7 meV per spin.", "All of one atom's couplings add up to: V +5.45 meV. In such a sum each counts as positive where it favours this order. In the model, parallel spins lie 5.6 meV per spin above this order, with the structure held.", "Cooled in UppASD, the model ends in another collinear order, 0.03 meV per spin below this order. That gain is 1.0% of the cooled state's energy. In that state the V–V pairs at 5.78 Å that are opposed in this order have a mean cosine of +1.00, and the V–V pairs at 5.78 Å that are parallel in this order have a mean cosine of −1.00. The gain is under twice what the fit misses its own energies by, so it doesn't show which state is really lower.", "In a classical Monte Carlo (UppASD) the cooled state orders at 2.3 K, against 21 K in mean field. Since that state isn't the collinear order that was calculated, only the mean-field figure, which is nearly the same for both, is given as a value. Its couplings of over a twentieth of the strongest join the spins only into chains. The Monte Carlo's figure then rests on what little holds the order together, and on the shape of the sample that was simulated, so it isn't given as a value. Whether and where the real crystal orders would also depend on quantum fluctuations and on the anisotropy, which is left out.", "The remaining notes are on the crystal's structure and ground state.", "The crystal's relaxation began in space group P-3m1 with 15 atoms in the primitive cell, and didn't keep that symmetry.", "The lowest calculated mixture of competing phases rests on the fitted energy of V, with which that metal's compounds are usually off by 0.1 eV for each of its atoms, and seldom by over 0.3. Alloys and other metal-rich compounds of V are left out in r²SCAN+U, and one of them might lower the mixture."]}, "run_times": {"this_property": ["r²SCAN+U single point, 17 runs (spin-polarised): from 19 s (30 atoms, 24 k-points) to 70 s (60 atoms, 12 k-points) on 16 vCPUs, summing to 12 min.", "UppASD, classical Heisenberg Monte Carlo temperature scan with the model's ground state (2 spins and 10 couplings per cell, supercells of some thousands of spins): 18 s on 16 vCPUs (Intel Xeon).", "Together these used 3.4 vCPU-hours."]}}